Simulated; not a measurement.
{"step": "B2* → 2 B*", "face": "γ-TiAl(110)", "about": "Part of a survey of atoms and small clusters of C, B, Si and P, some with N or O, which a precursor or co-reactant might leave in the thermal atomic layer deposition of TiAl on itself. The slab was cut from the crystal at rev-vdW-DF2's lattice (a = 2.808, c = 4.064 Å), and is 8.4 Å thick, with its lowest 57% of atoms held and Al outermost. Its indices are those of the usual four-atom cell, whose a is √2 times that one. In rev-vdW-DF2 it had the lowest surface energy, by only 1 to 3%, of 8 endings of 5 low-index faces that aren't polar, each in its smallest cell, at chemical potentials midway between those of the film's equilibria with its two neighbouring solids. In rev-vdW-DF2's tests of this slab with Cl, CO and an adatom, a finer k-mesh than the energies' moved an energy of adsorption by up to 0.02 eV (1.3%), a wider cell (where the site was the same) by 0.02 eV (1.4%), and more held layers by 0.09 eV (6.0%), where the percentages are of those energies' mean size. The film is taken to be this form of the crystal, though it may grow in another, or be amorphous. The clean slab has no moment in rev-vdW-DF2, but r²SCAN+rVV10 has a magnetic state that is 5 meV an atom lower, which isn't used.", "method": "Plane-wave PAW DFT in our DFT code. rev-vdW-DF2 made the structures and vibrations, from starts that learned potentials proposed, and r²SCAN+rVV10, optB88-vdW and RPBE are single points on those structures. optB88-vdW is close kin to rev-vdW-DF2, so their agreement shows little, and RPBE has no dispersion, so it binds large fragments too weakly. A star marks what is adsorbed. Each fragment is alone in its cell on a clean face, where a film that grows is crowded and rough. Energies are electronic, with no zero-point energy unless they say so. The slab is Al48Ti36, with its lowest 48 atoms held, in a cell of 1.37 nm² by 22.5 Å, with a dipole correction. Its k-mesh is 2×2 shifted for structures and 3×3 for energies, which are extrapolated from a Gaussian smearing of 0.2 eV. Each energy had a search for lower electronic states. rev-vdW-DF2's also tested for a magnet, and the other methods have spin only where it found one. Wavenumbers are with the slab held still, so by the reduced mass the stretch of a bond to one of its atoms is too low, by up to about half where that atom is much the lighter. Reactants and products are each at their lowest found, and apart, from runs that aren't among those timed here. Atoms count as bonded within 1.22 times the sum of their covalent radii plus 0.1 Å, and hollows of different stacking aren't told apart.", "search": "The learned potential PET-MAD began 18 scans and 40 guesses with the bonds half made, and refined the lowest, which it also tried at 24 other places. Another learned potential climbed from 32 copies of the lowest tops. DFT tried 2 of the lowest paths, and a lower one may exist. Moves between sites and conformers are taken to be faster than the step. One calculator jumped between all these structures, which is the likely cause of any warning on its trajectory's energy.", "known_errors": ["Against 15 barriers of small molecules on Ru, Rh, Ir and NiAl, derived from measurements (three are those of functionals that match molecular beams, one of them RPBE), the mean absolute error was 0.41 eV (46% of the mean size) in rev-vdW-DF2, 0.50 (55%) in r²SCAN+rVV10, 0.35 (39%) in optB88-vdW and 0.16 (18%) in RPBE. On average rev-vdW-DF2 put the 7 from the gas 0.56 eV (77%) too low, the 5 splittings on the surface 0.29 eV (31%) too low and the 3 recombinations 0.28 eV (22%) too high. In rev-vdW-DF2, 29 differences between them of over 0.2 eV (0.87 on average) were 58% off, and 86% had the right sign. So rev-vdW-DF2 missed our pass mark (0.2 eV and 25%, with differences under 50% off and 85% right in sign). RPBE met it. Trends between faces are barely tested. No measured case had a halogen, a precursor or a large ligand, or was on Mo or a silicide.", "No measured case had B, Si, P, a bare cluster or a C–C scission, and the error in an energy of formation grows with each atom.", "A random 162 steps were searched again on PET-MAD alone, about three times as hard and from another seed. In rev-vdW-DF2 its top was over 0.1 eV lower (about 14% of a typical barrier) in 24, and that much higher in 11. Only 10 of the lower ones were converged saddles that lead to the products, and those were at most 0.5 eV lower.", "As a test of the program alone, VASP made r²SCAN+rVV10 single points on the same structures for 1099 steps of smaller fragments without spin. Its barriers differed from our DFT code's by a mean 0.004 eV (0.6% of their mean size), and by at most 0.03."], "outcome": "The top is a saddle that was converged on DFT's forces, with a negative curvature along its mode. DFT relaxations from its two sides gave the structures before and after it. Those could stop at 0.05 eV/Å, so either may be a shelf and no true minimum.", "top_above_the_reactants_eV": {"rev-vdW-DF2": 1.54, "r²SCAN+rVV10": 1.6, "optB88-vdW": 1.52, "RPBE": 1.61, "range": "0.09 eV, 6% of their mean size (0.08 eV without RPBE)"}, "reaction_energy_eV": {"rev-vdW-DF2": 0.88, "r²SCAN+rVV10": 0.86, "optB88-vdW": 0.87, "RPBE": 0.97, "range": "0.11 eV, 12% of their mean size (0.02 eV without RPBE)", "signs": "agree"}, "rates": {"about": "By transition-state theory, at kT/h over the highest in free energy of the top and the two sides, with no tunnelling, diffusion or count of equivalent paths. Where two fragments meet, a constant is per site, and is to be multiplied by both coverages. The adsorbate's atoms vibrate harmonically on a rigid slab, with imaginary modes and those under 50 cm⁻¹ raised to that, which understates the entropy of what is loosely bound.", "°C": [200, 300, 400], "forward": {"rev-vdW-DF2_zero_point_change_to_the_top_eV": -0.04, "rev-vdW-DF2_prefactor_over_the_top_at_300_°C_per_s": "8.1e+12", "log10_rate_constant_per_s": {"rev-vdW-DF2": [-3.1, -0.3, 1.7], "r²SCAN+rVV10": [-3.8, -0.8, 1.2], "optB88-vdW": [-2.9, -0.1, 1.8], "RPBE": [-3.9, -0.9, 1.2], "range": [1.0, 0.8, 0.6], "range_without_RPBE": [0.9, 0.7, 0.6]}}, "backward": {"rev-vdW-DF2_zero_point_change_to_the_top_eV": -0.03, "rev-vdW-DF2_prefactor_over_the_top_at_300_°C_per_s": "8.3e+12", "log10_rate_constant_per_s": {"rev-vdW-DF2": [6.2, 7.4, 8.2], "r²SCAN+rVV10": [5.3, 6.6, 7.6], "optB88-vdW": [6.3, 7.5, 8.3], "RPBE": [6.4, 7.6, 8.4], "range": [1.1, 1.0, 0.8], "range_without_RPBE": [1.0, 0.9, 0.7]}}}, "in_rev-vdW-DF2": {"apart": {"B2*": "B to 2 Al and 2 Ti (×2)", "B*": "B to 2 Al and 2 Ti"}, "along_the_path": {"before": {"eV_against_the_top_on_the_structures_mesh": -1.54, "parting_B1–B2_Å": 1.69, "bonded": "B to 2 Al and 2 Ti (×2)"}, "top": {"eV_against_the_top_on_the_structures_mesh": 0.0, "parting_B1–B2_Å": 3.53, "bonded": "B to 3 Al and 2 Ti; B to 2 Al and 2 Ti"}, "after": {"eV_against_the_top_on_the_structures_mesh": 0.0, "parting_B1–B2_Å": 3.55, "bonded": "B to 3 Al and 2 Ti; B to 2 Al and 2 Ti"}}, "at_the_top": {"bonds_to_the_slab_Å": {"B1–Ti(s)": [2.05, 2.36], "B1–Al(s)": [2.07, 2.42, 2.51], "B2–Ti(s)": [2.11, 2.17], "B2–Al(s)": [2.11, 2.13]}, "bader_charge_e": -3.9, "bader_charges_e": {"B1": -1.95, "B2": -1.95}, "work_function_eV": {"clean": 4.29, "with_it": 4.32}, "d_band_centre_of_the_bonded_atoms_when_clean_eV": 1.13, "largest_move_of_a_slab_atom_Å": 0.4, "wavenumbers_cm-1": "248 379 407 451 563 590", "structure_Å": "B1 0.00 0.00 0.25; B2 -0.31 3.51 0.30; Ti(s) -0.31 1.89 -1.13; Ti(s) -0.58 -0.92 -1.49; Al(s) 1.47 -2.02 -0.04; Al(s) 1.97 0.63 0.23; Al(s) -2.37 0.48 0.07; Ti(s) -0.43 4.82 -1.34; Al(s) 1.78 3.43 0.09; Al(s) -2.43 3.37 0.09"}}, "doubts": ["Some of these results are doubtful; see the notes after them."], "notes_on_the_results": {"doubts": ["On a rigid slab the saddle has no imaginary mode, so its lowest one is left out of the rates."]}, "run_times": ["a search for a fragment's poses with the learned potential PET-MAD (86 atoms): 209 s on 16 vCPUs (Intel Xeon).", "a search for a step's saddles with the learned potential PET-MAD (86 atoms): 1,222 s on 16 vCPUs (AMD EPYC).", "rev-vdW-DF2 search for a saddle and its ends in our DFT code, with the learned potential PET-MAD choosing the steps, 2 runs (86 atoms): 398 to 4,060 s each on 16 vCPUs (AMD EPYC, Intel Xeon).", "rev-vdW-DF2 relaxation of a slab in our DFT code (84 atoms): 24 s on 16 vCPUs (AMD EPYC).", "rev-vdW-DF2 single point on a slab in our DFT code, with a search for lower electronic states, 3 runs (84 to 86 atoms): 16 to 269 s each on 16 vCPUs (AMD EPYC).", "r²SCAN+rVV10 single point on a slab in our DFT code, with a search for lower electronic states, 2 runs (84 to 86 atoms): 80 to 172 s each on 16 vCPUs (AMD EPYC, Intel Xeon).", "optB88-vdW single point on a slab in our DFT code, with a search for lower electronic states, 2 runs (84 to 86 atoms): 35 to 39 s each on 16 vCPUs (AMD EPYC).", "RPBE single point on a slab in our DFT code, with a search for lower electronic states, 2 runs (84 to 86 atoms): 23 to 43 s each on 16 vCPUs (AMD EPYC).", "searches for saddles and their ends with a learned potential, and not DFT (86 atoms): 7 s on one shared H100.", "rev-vdW-DF2 force constants of an adsorbate by finite differences in our DFT code (86 atoms): 150 s on 16 vCPUs (AMD EPYC)."]}